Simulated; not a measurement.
{"formula": "ZnGa2O4", "space_group": "Fd-3m", "property": "the optical frequencies, with the atoms that move in each", "method": {"name": "lattice dynamics at Γ, starting from the crystal as relaxed in HSE06", "program": "our DFT code", "run_in": "HSE06", "as_run": ["Our DFT code calculated the vibrations at Γ by perturbation theory in HSE06, for the relaxed crystal."], "in_general": "The harmonic frequencies at the zone centre of the primitive cell are calculated in the ground state's own method and magnetic order, for a metal or an insulator. They leave out the longitudinal shift, anharmonicity and the rest of the zone, so they can't show that a crystal is stable. Against 15 or more crystals' measurements, r²SCAN's and HSE06's highest frequency was typically 2 or 3% off, more if soft. Our DFT code gives the force constants, or VASP the forces on displaced atoms, from which our own scripts take them. The scripts impose the crystal's symmetry and the acoustic sum rule, and find the modes."}, "notes": ["Our DFT code calculated the vibrations at Γ by perturbation theory in HSE06, for the relaxed crystal."], "structure": {"origin_choice": 2, "cell": {"a": 8.336}, "sites": [["Zn", "8a", 0.125, 0.125, 0.125], ["Ga", "16d", 0.5, 0.5, 0.5], ["O", "32e", 0.2619, 0.2619, 0.2619]], "relaxed_in": "HSE06", "starting_structure": "a calculated one from the Materials Project"}, "values": {"lowest_optical_vibration_at_Γ_in_cm⁻¹": 135, "highest_vibration_at_Γ_without_the_longitudinal_shift_in_cm⁻¹": 716}, "notes_on_the_results": {"notes": ["Optical vibrations at Γ in cm⁻¹, each with the element that has the largest share of its kinetic energy: 135 (×3, 94% Ga), 175 (×3, 55% Zn), 186 (×3, 95% Zn), 218 (×2, 99% Ga), 327 (×3, 100% O), 329 (×3, 69% Ga), 366 (×2, 100% O), 395 (×3, 65% O), 405 (99% Ga), 420 (×3, 94% O), 461 (×3, 95% O), 556 (×3, 91% O), 557 (×2, 99% O), 612 (×3, 100% O), 699 (99% O), 716 (100% O). In a polar crystal these are the transverse frequencies.", "Each element's frequency in cm⁻¹, if one of its atoms moved in every primitive cell, all in step, with the other atoms held, as a root mean square over sites and directions: Zn 209, Ga 264 and O 485. The root mean square of all the frequencies at Γ, with the three acoustic ones as zero, is 400 cm⁻¹."]}, "run_times": {"this_calculation": ["Our DFT code, HSE06 DFPT Γ-point phonons with their ground state (14 atoms, 4×4×4 k-mesh): 12 min on 16 vCPUs (Intel Xeon)."]}}